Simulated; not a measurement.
{"formula": "KTl3Br6", "space_group": "P2_1/c", "property": "band gap", "method": {"name": "HSE06, without phonons or spin–orbit coupling, but for the values that name the coupling", "program": "dft", "known_error": "In our tests on 150 semiconductors to which it gave 1 to 4 eV, HSE06 missed the measured gap by 0.3 eV on average, and was up to about 1 eV too narrow in ionic ones."}, "notes": ["HSE06's band edges were sought on its k-mesh, at points where the ground state's bands lie at or near their edges, and where its own levels pointed to a narrower gap. So a place that symmetry doesn't fix is usually taken from those bands, and is only rough.", "The change that spin–orbit coupling makes to the gap is from HSE06 made self-consistent with it.", "Coordinates of k are in the reciprocal axes of the conventional cell."], "values": {"band_gap_eV": 2.23, "gap_type": "indirect", "valence_top_at": "near k = (0.28, 0, −0.04)", "conduction_bottom_at": "Γ", "least_direct_gap_eV": 2.28, "least_direct_gap_at": "near k = (0.21, 0, 0.03)", "band_gap_with_spin_orbit_eV": 2.21, "least_direct_gap_with_spin_orbit_eV": 2.27}, "structure": {"cell": {"a": 7.291, "b": 8.509, "c": 12.651, "beta": 120.87}, "sites": [["K", "2a", 0, 0, 0], ["Tl", "2d", 0.5, 0, 0.5], ["Tl", "4e", 0.1952, 0.0964, 0.7462], ["Br", "4e", 0.1354, 0.1595, 0.4554], ["Br", "4e", 0.285, 0.7154, 0.4272], ["Br", "4e", 0.4095, 0.0589, 0.264]], "relaxed_in": "r²SCAN+rVV10", "starting_structure": "a calculated one from the Alexandria database"}, "ground_state": {"method": "r²SCAN+rVV10", "program": "dft", "energy_above_hull_meV_per_atom": 18, "band_gap_eV": 1.71, "band_gap_with_spin_orbit_eV": 1.69, "magnetic_order": "none"}, "notes_on_the_results": {"notes": ["At their nearest, the two edges' k-points lie 0.27 Å⁻¹ apart."]}, "run_times": {"this_property": ["HSE06 single point with band energies (20 atoms, 16 k-points, bands at 2 k-points): 27 s on 32 vCPUs (Intel Xeon).", "HSE06 single point with band energies (20 atoms, 8 k-points, bands at 2 k-points): 43 s on 16 vCPUs (Intel Xeon).", "HSE06+SOC single point with band energies (20 atoms, 8 k-points, bands at 2 k-points): 2.3 min on 32 vCPUs (Intel Xeon).", "Together these used 98 vCPU-minutes."]}}